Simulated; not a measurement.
{"series": "the reactions of one bond (at Si90–Si98, one of the stack's own Si–Si bonds) in a stack of SiO₂ on strained Si₀.₇₅Ge₀.₂₅(001), by the reagent", "what_changes": "the reagent", "about": "These values are gathered from the members' own records, and the series may have further members that aren't given here. A pair of members is compared in the methods that have both. The methods disagree on it if two put it in opposite orders, each by more than any stated margin, and it's otherwise too close to tell if one is within that margin. Signs are counted likewise. A percentage is null where the mean size is within the margin. Agreement between methods doesn't show that they're right.", "quantities": [{"quantity": "the barrier from the start, in eV", "methods_and_checks": ["Plane-wave PAW DFT, with waves that fade out about a cutoff of 510 eV and end at 561, the one k-point (¼, ¼, ¼) and 0.01 eV of Gaussian smearing. A learned potential proposed each route, and r²SCAN and HSE06 each relaxed its ends and its elastic band, unless a member's note says otherwise. The other hybrids are single points on HSE06's path, and the other functionals on r²SCAN's. Each member has its own lowest route, so the partner atoms can differ, as well as what the series changes. A route has a start and an end. Each is this route's own local minimum, with the reactants or the products side by side, and their lowest form can lie well under it. Against 10 measured activation energies of H₂'s reaction with dangling bonds and of the H's loss, with zero-point terms, HSE06 was 0.35 eV off on average (16% of their size). That missed our marks, but beat predicting no change between like cases. The others' mean misses were: HISS 0.36 eV (17%), r²SCAN 0.39 eV (18%). At the Si and Ge of a channel, its barriers counted from H₂ in the gas were on average 0.33 eV too low (21%), and its energies to free an H atom 0.48 eV too high (18%). Some of the measured barriers count from H₂ dissolved in the oxide, which could move that first error by 0.1 eV (6%) either way. Those are all in Si, SiGe, SiC or SiO₂, and no other material's, passivant's or step's energy was checked. On SiO₂ on strained Si₀.₇₅Ge₀.₂₅(001): The disorder of so small a cell leaves a built-in field of about 0.5 V/nm in the film, in HSE06, which shifts its levels with depth. The alloy's order has two planes of pure Si and two of half Ge in turn, which a trend with depth will follow. The three planes beside interface 2 have no Ge."], "members": [{"member": "H that leaves", "note": "The step is Si–H–Si → Si–Si + H on a nearby anion, in a cell of charge +1.", "HSE06": 1.88, "HISS": 2.04, "r²SCAN": 1.87}, {"member": "HF", "note": "The step is Si–Si + HF → Si–F + H–Si. In HSE06 the path passes a well of at least 0.26 eV, so it is more than one step, and only one of its tops was climbed.", "HSE06": 0.19, "HISS": 0.21, "r²SCAN": 0.11, "r²SCAN+rVV10": 0.11, "RPBE": 0.07}, {"member": "H₂", "note": "The step is Si–Si + H₂ → Si–H + H–Si.", "HSE06": 1.12, "HISS": 1.25, "r²SCAN": 1.05, "r²SCAN+rVV10": 1.04, "RPBE": 1.01}, {"member": "H₂O", "note": "The step is Si–Si + H₂O → Si–OH + H–Si. The two functionals' paths differ, so only the values on HSE06's, whose climbed top is the lower, are given here. In HSE06 the path passes a well of at least 0.81 eV, so it is more than one step, and only one of its tops was climbed. HSE06's band came to another top than r²SCAN's, with an atom over 0.7 Å away. So their barriers differ by the route as well as by the functional, and the top's vibrations aren't those of HSE06's."}]}, {"quantity": "the reverse barrier, in eV", "methods_and_checks": ["Plane-wave PAW DFT, with waves that fade out about a cutoff of 510 eV and end at 561, the one k-point (¼, ¼, ¼) and 0.01 eV of Gaussian smearing. A learned potential proposed each route, and r²SCAN and HSE06 each relaxed its ends and its elastic band, unless a member's note says otherwise. The other hybrids are single points on HSE06's path, and the other functionals on r²SCAN's. Each member has its own lowest route, so the partner atoms can differ, as well as what the series changes. A route has a start and an end. Each is this route's own local minimum, with the reactants or the products side by side, and their lowest form can lie well under it. Against 10 measured activation energies of H₂'s reaction with dangling bonds and of the H's loss, with zero-point terms, HSE06 was 0.35 eV off on average (16% of their size). That missed our marks, but beat predicting no change between like cases. The others' mean misses were: HISS 0.36 eV (17%), r²SCAN 0.39 eV (18%). At the Si and Ge of a channel, its barriers counted from H₂ in the gas were on average 0.33 eV too low (21%), and its energies to free an H atom 0.48 eV too high (18%). Some of the measured barriers count from H₂ dissolved in the oxide, which could move that first error by 0.1 eV (6%) either way. Those are all in Si, SiGe, SiC or SiO₂, and no other material's, passivant's or step's energy was checked. On SiO₂ on strained Si₀.₇₅Ge₀.₂₅(001): The disorder of so small a cell leaves a built-in field of about 0.5 V/nm in the film, in HSE06, which shifts its levels with depth. The alloy's order has two planes of pure Si and two of half Ge in turn, which a trend with depth will follow. The three planes beside interface 2 have no Ge."], "members": [{"member": "H that leaves", "note": "The step is Si–H–Si → Si–Si + H on a nearby anion, in a cell of charge +1.", "HSE06": 1.63, "HISS": 1.78, "r²SCAN": 1.52}, {"member": "HF", "note": "The step is Si–Si + HF → Si–F + H–Si. In HSE06 the path passes a well of at least 0.26 eV, so it is more than one step, and only one of its tops was climbed.", "HSE06": 1.83, "HISS": 2.0, "r²SCAN": 1.81, "r²SCAN+rVV10": 1.8, "RPBE": 1.64}, {"member": "H₂", "note": "The step is Si–Si + H₂ → Si–H + H–Si.", "HSE06": 1.44, "HISS": 1.66, "r²SCAN": 1.46, "r²SCAN+rVV10": 1.46, "RPBE": 1.29}, {"member": "H₂O", "note": "The step is Si–Si + H₂O → Si–OH + H–Si. The two functionals' paths differ, so only the values on HSE06's, whose climbed top is the lower, are given here. In HSE06 the path passes a well of at least 0.81 eV, so it is more than one step, and only one of its tops was climbed. HSE06's band came to another top than r²SCAN's, with an atom over 0.7 Å away. So their barriers differ by the route as well as by the functional, and the top's vibrations aren't those of HSE06's.", "HSE06": 2.82, "HISS": 3.08}], "agreement": {"margin": 0.05, "all methods": {"on_each_member's_sign": {"agree": 4, "disagree": 0}, "on_each_pair's_order": {"agree": 6, "disagree": 0}}, "HISS against HSE06": {"on_each_member's_sign": {"agree": 4, "disagree": 0}, "on_each_pair's_order": {"agree": 6, "disagree": 0}, "mean_difference": 0.2, "mean_absolute_difference_as_percent_of_the_mean_size": 10.4, "mean_absolute_difference_in_changes_between_members_as_percent_of_their_mean_size": 8.8}, "r²SCAN against HSE06": {"on_each_member's_sign": {"agree": 3, "disagree": 0}, "on_each_pair's_order": {"agree": 3, "disagree": 0}, "mean_difference": -0.0367, "mean_absolute_difference_in_changes_between_members_as_percent_of_their_mean_size": 33.3}, "r²SCAN+rVV10 against HSE06": {"on_each_member's_sign": {"agree": 2, "disagree": 0}, "on_each_pair's_order": {"agree": 1, "disagree": 0}, "mean_difference": -0.005, "mean_absolute_difference_as_percent_of_the_mean_size": 1.5, "mean_absolute_difference_in_changes_between_members_as_percent_of_their_mean_size": 12.8}, "RPBE against HSE06": {"on_each_member's_sign": {"agree": 2, "disagree": 0}, "on_each_pair's_order": {"agree": 1, "disagree": 0}, "mean_difference": -0.17, "mean_absolute_difference_as_percent_of_the_mean_size": 10.4, "mean_absolute_difference_in_changes_between_members_as_percent_of_their_mean_size": 10.3}}}, {"quantity": "the reaction energy, in eV", "methods_and_checks": ["Plane-wave PAW DFT, with waves that fade out about a cutoff of 510 eV and end at 561, the one k-point (¼, ¼, ¼) and 0.01 eV of Gaussian smearing. A learned potential proposed each route, and r²SCAN and HSE06 each relaxed its ends and its elastic band, unless a member's note says otherwise. The other hybrids are single points on HSE06's path, and the other functionals on r²SCAN's. Each member has its own lowest route, so the partner atoms can differ, as well as what the series changes. A route has a start and an end. Each is this route's own local minimum, with the reactants or the products side by side, and their lowest form can lie well under it. Against 10 measured activation energies of H₂'s reaction with dangling bonds and of the H's loss, with zero-point terms, HSE06 was 0.35 eV off on average (16% of their size). That missed our marks, but beat predicting no change between like cases. The others' mean misses were: HISS 0.36 eV (17%), r²SCAN 0.39 eV (18%). At the Si and Ge of a channel, its barriers counted from H₂ in the gas were on average 0.33 eV too low (21%), and its energies to free an H atom 0.48 eV too high (18%). Some of the measured barriers count from H₂ dissolved in the oxide, which could move that first error by 0.1 eV (6%) either way. Those are all in Si, SiGe, SiC or SiO₂, and no other material's, passivant's or step's energy was checked. On SiO₂ on strained Si₀.₇₅Ge₀.₂₅(001): The disorder of so small a cell leaves a built-in field of about 0.5 V/nm in the film, in HSE06, which shifts its levels with depth. The alloy's order has two planes of pure Si and two of half Ge in turn, which a trend with depth will follow. The three planes beside interface 2 have no Ge."], "members": [{"member": "H that leaves", "note": "The step is Si–H–Si → Si–Si + H on a nearby anion, in a cell of charge +1.", "HSE06": 0.25, "HISS": 0.26, "r²SCAN": 0.35}, {"member": "HF", "note": "The step is Si–Si + HF → Si–F + H–Si. In HSE06 the path passes a well of at least 0.26 eV, so it is more than one step, and only one of its tops was climbed.", "HSE06": -1.64, "HISS": -1.79, "r²SCAN": -1.7, "r²SCAN+rVV10": -1.69, "RPBE": -1.57}, {"member": "H₂", "note": "The step is Si–Si + H₂ → Si–H + H–Si.", "HSE06": -0.32, "HISS": -0.41, "r²SCAN": -0.41, "r²SCAN+rVV10": -0.42, "RPBE": -0.28}, {"member": "H₂O", "note": "The step is Si–Si + H₂O → Si–OH + H–Si. In HSE06 the path passes a well of at least 0.81 eV, so it is more than one step, and only one of its tops was climbed. HSE06's band came to another top than r²SCAN's, with an atom over 0.7 Å away. So their barriers differ by the route as well as by the functional, and the top's vibrations aren't those of HSE06's.", "HSE06": 0.06, "HISS": 0.03, "r²SCAN": -0.03, "r²SCAN+rVV10": -0.04, "RPBE": 0.17}], "agreement": {"margin": 0.05, "all methods": {"on_each_member's_sign": {"agree": 3, "disagree": 0, "too_close_to_tell": 1}, "on_each_pair's_order": {"agree": 6, "disagree": 0}}, "HISS against HSE06": {"on_each_member's_sign": {"agree": 3, "disagree": 0, "too_close_to_tell": 1}, "on_each_pair's_order": {"agree": 6, "disagree": 0}, "mean_difference": -0.065, "mean_absolute_difference_as_percent_of_the_mean_size": 12.3, "mean_absolute_difference_in_changes_between_members_as_percent_of_their_mean_size": 8.9}, "r²SCAN against HSE06": {"on_each_member's_sign": {"agree": 3, "disagree": 0, "too_close_to_tell": 1}, "on_each_pair's_order": {"agree": 6, "disagree": 0}, "mean_difference": -0.035, "mean_absolute_difference_as_percent_of_the_mean_size": 15.0, "mean_absolute_difference_in_changes_between_members_as_percent_of_their_mean_size": 9.9}, "r²SCAN+rVV10 against HSE06": {"on_each_member's_sign": {"agree": 2, "disagree": 0, "too_close_to_tell": 1}, "on_each_pair's_order": {"agree": 3, "disagree": 0}, "mean_difference": -0.0833, "mean_absolute_difference_as_percent_of_the_mean_size": 12.4, "mean_absolute_difference_in_changes_between_members_as_percent_of_their_mean_size": 2.9}, "RPBE against HSE06": {"on_each_member's_sign": {"agree": 3, "disagree": 0}, "on_each_pair's_order": {"agree": 3, "disagree": 0}, "mean_difference": 0.0733, "mean_absolute_difference_as_percent_of_the_mean_size": 10.9, "mean_absolute_difference_in_changes_between_members_as_percent_of_their_mean_size": 4.1}}}, {"quantity": "the top's height over the separated reactants, with the site neutral, any molecule in the gas and any carrier at the band edge of Si₀.₇₅Ge₀.₂₅, in eV", "methods_and_checks": ["Plane-wave PAW DFT, with waves that fade out about a cutoff of 510 eV and end at 561, the one k-point (¼, ¼, ¼) and 0.01 eV of Gaussian smearing. A learned potential proposed each route, and r²SCAN and HSE06 each relaxed its ends and its elastic band, unless a member's note says otherwise. The other hybrids are single points on HSE06's path, and the other functionals on r²SCAN's. Each member has its own lowest route, so the partner atoms can differ, as well as what the series changes. A route has a start and an end. Each is this route's own local minimum, with the reactants or the products side by side, and their lowest form can lie well under it. Against 10 measured activation energies of H₂'s reaction with dangling bonds and of the H's loss, with zero-point terms, HSE06 was 0.35 eV off on average (16% of their size). That missed our marks, but beat predicting no change between like cases. The others' mean misses were: HISS 0.36 eV (17%), r²SCAN 0.39 eV (18%). At the Si and Ge of a channel, its barriers counted from H₂ in the gas were on average 0.33 eV too low (21%), and its energies to free an H atom 0.48 eV too high (18%). Some of the measured barriers count from H₂ dissolved in the oxide, which could move that first error by 0.1 eV (6%) either way. Those are all in Si, SiGe, SiC or SiO₂, and no other material's, passivant's or step's energy was checked. On SiO₂ on strained Si₀.₇₅Ge₀.₂₅(001): The disorder of so small a cell leaves a built-in field of about 0.5 V/nm in the film, in HSE06, which shifts its levels with depth. The alloy's order has two planes of pure Si and two of half Ge in turn, which a trend with depth will follow. The three planes beside interface 2 have no Ge."], "members": [{"member": "HF", "note": "The step is Si–Si + HF → Si–F + H–Si. In HSE06 the path passes a well of at least 0.26 eV, so it is more than one step, and only one of its tops was climbed.", "HSE06": 1.76, "HISS": 1.84, "r²SCAN": 1.46, "r²SCAN+rVV10": 1.29, "RPBE": 1.98}, {"member": "H₂", "note": "The step is Si–Si + H₂ → Si–H + H–Si.", "HSE06": 2.3, "HISS": 2.48, "r²SCAN": 2.29, "r²SCAN+rVV10": 2.19, "RPBE": 2.43}, {"member": "H₂O", "note": "The step is Si–Si + H₂O → Si–OH + H–Si. The two functionals' paths differ, so only the values on HSE06's, whose climbed top is the lower, are given here. In HSE06 the path passes a well of at least 0.81 eV, so it is more than one step, and only one of its tops was climbed. HSE06's band came to another top than r²SCAN's, with an atom over 0.7 Å away. So their barriers differ by the route as well as by the functional, and the top's vibrations aren't those of HSE06's."}]}]}